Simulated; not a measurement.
{"formula": "Mg2CdO3", "space_group": "P-3m1", "property": "point defect", "of": {"defect": "O vacancy", "site": ["O", "2d", "1/3", "2/3", 0.8055]}, "method": {"name": "DD-RSH-CAM supercell at one k-point, with the atoms held where r²SCAN left them after a search in PBEsol, and corrected for its size", "program": "VASP 6.6.1, with our DFT code for the band gap and the permittivities, and pydefect 0.10.1 for the correction", "known_error": "Seven anion vacancies' levels were 0.2 eV from measured ones on average."}, "notes": ["In our tests on nine oxides of Zn, Cd or main-group metals, DD-RSH-CAM's gap was always wider than the measured one, by 0.7 eV on average. So this gap may be too wide, and levels may lie nearer one edge or both than is given.", "The remaining notes are on the crystal's structure and ground state.", "The gap in r²SCAN is typically 20 to 30% too narrow, by our tests."], "caution": "Some of these results are doubtful; see the notes after them.", "structure": {"cell": {"a": 3.08, "c": 7.702}, "sites": [["Mg", "2d", "1/3", "2/3", 0.344], ["Cd", "1a", 0, 0, 0], ["O", "1b", 0, 0, 0.5], ["O", "2d", "1/3", "2/3", 0.8055]], "relaxed_in": "r²SCAN", "starting_structure": "a calculated one from the Open Quantum Materials Database"}, "values": {"host_band_gap_eV": 5.0, "stable_charges": [2, 1, 0], "further_charges_may_be_stable": true, "transition_levels": [{"charges": "+2/+1", "above_valence_band_eV": 2.87, "below_conduction_band_eV": 2.12}, {"charges": "+1/0", "above_valence_band_eV": 3.22, "below_conduction_band_eV": 1.78}]}, "ground_state": {"method": "r²SCAN", "program": "our DFT code", "energy_above_hull_meV_per_atom": 53, "magnetic_order": "none"}, "notes_on_the_results": {"notes": ["Charges from +2 to 0 were calculated, in a supercell of 72 atoms whose images lie 9.9 Å apart. There, at one mean-value k-point, away from Γ, VASP relaxed seven defect structures with PBEsol, and then, with r²SCAN, the best at each charge that the defect held. A relaxation stops, often at its first step in the second functional, once it is predicted to gain under 4 meV more in the first or 8 meV in the second, and that gain is counted. One that runs out of steps may have up to 50 meV left. The size correction (after Kumagai and Oba) uses a static permittivity of 12.3 to 13.3 by axis. Of two sites it is on the one that is lowest at a charge of +2, by 0.66 eV in PBEsol. Its other charges were started only there, and on another site its levels may differ.", "VASP then ran DD-RSH-CAM on three of the defect's structures and on the perfect cell, with the atoms held. Those are the states that were stable in r²SCAN or might become so, and the hybrid hasn't tested any other charge. The valence-band top is the perfect cell's highest level, moved by r²SCAN's step from its k-point to the true top, and the gap of 5.0 eV is DD-RSH-CAM's by our DFT code. DD-RSH-CAM's share of exact exchange falls from 100% at short range to 26% at long range, which is the inverse of the crystal's electronic permittivity, and is half way between at 0.3 Å.", "As the Fermi level rises through the gap, the defect's charge goes from +2 to +1, then 0. (+2/+1) lies 2.87 eV above the valence-band top and 2.12 eV below the conduction-band bottom. (+1/0) lies 3.22 eV above the valence-band top and 1.78 eV below the conduction-band bottom. No negative state was found to be stable in the gap.", "Counting from the valence-band top, the study from r²SCAN's energies, in HSE06's gap of 3.6 eV, has (+2/+1) at 2.08 eV; (+1/0) at 2.39 eV. That puts (+2/+1) 1.57 eV and (+1/0) 1.26 eV below HSE06's conduction-band bottom.", "At a charge of +2, its 3 nearest Mg (at first 2.12 Å away) move about 0.2 Å outwards, and its 3 nearest Cd (at first 2.32 Å away) move about 0.05 Å outwards. At a charge of +1, with one unpaired electron, its 3 nearest Mg (at first 2.12 Å away) move about 0.15 Å outwards, and its 3 nearest Cd (at first 2.32 Å away) move about 0.05 Å inwards. At a charge of 0, its 3 nearest Mg (at first 2.12 Å away) move about 0.15 Å outwards, and its 3 nearest Cd (at first 2.32 Å away) move about 0.15 Å inwards.", "No run was made at a negative charge, since the search stops where PBEsol shows no level of the defect's own for more electrons, so such a state isn't ruled out."]}, "run_times": {"this_property": ["Our DFT code, r²SCAN DFPT permittivity and Born charges with their ground state (6 atoms, 243 k-points, further k-points of its own for the field's response): 16 s on 4 vCPUs (AMD EPYC).", "Our DFT code, RPA@r²SCAN dielectric matrix at one q-point with its ground state (6 atoms, 9 k-points, 568 empty bands, 150 eV screening cutoff): 6 s on 4 vCPUs (Intel Xeon).", "Our DFT code, DD-RSH-CAM single point (6 atoms, 144 k-points): 16 s on 16 vCPUs (Intel Xeon).", "Our DFT code, DD-RSH-CAM's screened stand-in single point with band energies (6 atoms, 144 k-points, bands at 3 k-points): 24 s on 16 vCPUs (Intel Xeon).", "Our DFT code, r²SCAN single point (6 atoms, 144 k-points): 4 s on 4 vCPUs (Intel Xeon 6975P-C).", "Our DFT code, HSE06 single point with band energies (6 atoms, 144 k-points, bands at 3 k-points): 22 s on 16 vCPUs (Intel Xeon).", "Our DFT code, r²SCAN single point with band energies (6 atoms, 400 k-points, bands at 4 k-points): 8 s on 4 vCPUs (Intel Xeon).", "Our DFT code, r²SCAN DFPT Γ-point phonons, permittivity and Born charges with their ground state (6 atoms, 243 k-points, further k-points of its own for the field's response): 14 s on 16 vCPUs (AMD EPYC).", "pydefect, finite-size charge corrections, 9 runs: 2 to 4 s each on 4 vCPUs (AMD EPYC), summing to 25 s.", "Its runs, timed or not, include those on the perfect crystal, and the semilocal search for the defect's structures."]}}